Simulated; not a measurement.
{"formula": "BiHgInS4", "space_group": "Imma", "property": "effective masses", "method": {"name": "r²SCAN+rVV10 without spin–orbit coupling or phonons, as the bare bands' conductivity masses, averaged over each edge's carriers at 300 K", "program": "The DFT code and BoltzTraP2 26.3.1"}, "notes": ["A carrier's mass is the harmonic mean over directions.", "The distance to the next band is the least at one k-point, among the states within 0.1 eV of the edge.", "Spin–orbit coupling on its heavy atoms can change the masses markedly.", "Coordinates of k are in the reciprocal axes of the conventional cell.", "The remaining notes are on the crystal's structure and ground state.", "Without spin–orbit coupling, the gap in r²SCAN+rVV10 of a compound of Pb, Bi or Po can be far wider than the real one, as it is in PbTe and Bi₂Te₃."], "caution": "Some of these results are doubtful; see the notes after them.", "values": {"electron_mass_mₑ": 0.25, "electron_masses_by_direction_mₑ": {"along a": 0.17, "along b": 0.3, "along c": 0.38}, "electron_density_of_states_mass_mₑ": 0.34, "effective_density_of_conduction_states_at_300_K_per_cm3": 5e+18, "conduction_bottom_at": "near k = (0, 0, 0.07)", "distance_to_the_next_conduction_band_eV": 0.09, "hole_mass_mₑ": 1.5, "hole_masses_by_direction_mₑ": {"along a": 1.3, "along c": 1.6, "along b": 1.8}, "hole_density_of_states_mass_mₑ": 4.8, "effective_density_of_valence_states_at_300_K_per_cm3": 2.7e+20, "valence_top_at": "near k = (0.24, 0.66, 0)", "distance_to_the_next_valence_band_eV": 0.01}, "structure": {"cell": {"a": 7.873, "b": 7.889, "c": 11.245}, "sites": [["Bi", "4c", 0.25, 0.25, 0.25], ["Hg", "4e", 0, 0.25, 0.6228], ["In", "4a", 0, 0, 0], ["S", "8h", 0, 0.0018, 0.2328], ["S", "8i", 0.2263, 0.25, 0.0014]], "relaxed_in": "r²SCAN+rVV10", "starting_structure": "a calculated one from the Alexandria database"}, "ground_state": {"method": "r²SCAN+rVV10", "program": "dft", "energy_above_hull_meV_per_atom": 52, "magnetic_order": "none"}, "notes_on_the_results": {"notes": ["The gap of these bands, 0.58 eV, is well under HSE06's with spin–orbit coupling, 0.97, so a light band's mass is probably too light."], "on_the_method": {"known_error": "These bands' gap is far from HSE06's, which our tests don't cover, and a light band's mass can then be off by a factor of two or more."}}, "run_times": {"this_property": ["r²SCAN+rVV10 single point with band energies, 6 runs (14 atoms, 72 k-points): from 6 s (bands at 33 k-points) to 63 s (bands at 320 k-points) on 16 vCPUs (Intel Xeon), summing to 2.7 min.", "r²SCAN+rVV10 single point with band energies (14 atoms, 72 k-points, bands at 2 k-points): 21 s on 4 vCPUs (Intel Xeon).", "BoltzTraP2, band interpolation and Boltzmann transport (14 atoms, 4 bands, 691 irreducible k-points): 14 s on 4 vCPUs (AMD EPYC).", "Together these used 46 vCPU-minutes."]}}